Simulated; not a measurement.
{"property": "hyperfine couplings of a paramagnetic defect, as ESR and ENDOR would see them", "host": "wurtzite AlN", "formula": "AlN", "defect": "B on a site of Al next to Ga on a site of Al", "symbol": "B_Al–Ga_Al", "charge": 1, "spin_S": "1/2", "method": "Every coupling is calculated by DFT, and not measured, in the plane-wave PAW program VASP 6.6.1 (a patched build), with the tensors as in Szász, Hornos, Marsman and Gali (Phys. Rev. B 88, 075202). Each is under its method's name: the screened hybrid HSE06; DD-PBE0, an unscreened hybrid with a share of 1/ε∞ = 0.236 of exact exchange (with ε∞ from r²SCAN in our DFT code); the meta-GGA r²SCAN; or the GGA PBEsol. With less exact exchange a trapped carrier tends to spread further. The cell has 160 sites, on r²SCAN's lattice from our DFT code, with the Γ point alone, a cutoff of 405 eV and the PAW files Al_GW, B, Ga_d_GW and N. The starting structure and the spin came from an earlier search over sites, shapes and spins, in r²SCAN and HSE06 in our DFT code. HSE06 relaxed it at that spin, aiming at forces under 0.05 eV/Å. Each method was then made self-consistent at that one structure and spin, from HSE06's orbitals. To show the one k-point's error, which is probably smaller in the hybrids, PBEsol was also run on a 2×2×2 Monkhorst–Pack mesh. The contact term includes VASP's perturbative term for the core's polarisation at B and N, which VASP finds with a GGA's potential in every method. It leaves out the frozen core's polarisation at Al and Ga. The calculation is scalar-relativistic, with no spin–orbit coupling, and so has no g shift and no orbital term. It has no vibrations either. Nuclear spins, moments and abundances are from EasySpin's table, after Stone (IAEA INDC(NDS)-0658 and 0650).", "lab_check": "For nuclei other than transition-metal guests' own, the method passed its check against 73 measured couplings of 45 centres: HSE06's median error in a coupling's size was 7%, with 65 within 30%. DD-PBE0's was 7%, r²SCAN's 10% and PBEsol's 19%. HSE06's median error in 16 measured quadrupole couplings' sizes was 8%, and 58 of 71 centres had the point group of their source's model. Signs weren't checked, and many of the measured values were read from abstracts or from others' tables. Another 8 measured centres have no finished calculation.", "known_error": "In tests in HSE06 on a few centres, the largest coupling of the atom with the most spin changed by up to 7% in a cell twice as large (5 centres, in SiC, AlN, Si₃N₄ and HfO₂), by up to 3% with a higher cutoff and finer grids (9 centres), and by under 1% when relaxed further (10). In the first two of those tests, weaker couplings changed by up to 11% and 6%. All of those were at the Γ point. For five more centres in smaller cells of InGaZnO₄, In₂O₃ and ZnO, three of them at a mean-value point, the higher cutoff and finer grids changed none by over 4%. In narrower gaps the spin reaches further, and the errors are larger: for Se⁺ in Si, in PBEsol, 512 sites on a mesh changed the nearest Si's coupling by about 20%, and a weaker one by over a factor of two. Each PAW file was tested on a few small radicals or free ions, against all-electron X2C in PySCF in the same functional, with the coupling's operator by our own code. Each isotope below has VASP's error in a for the worst test with s-like spin, and for the worst with pure p or d spin, whose a comes from polarisation alone, where there was such a test. Those errors are percentages of the all-electron HSE06 value, and a positive one lies on the side away from zero. With p or d spin, much of r²SCAN's and PBEsol's difference from HSE06 in a is this error in the core's treatment, so b and the atoms' spins compare the functionals more fairly. The field gradients weren't tested in that way. Quadrupole couplings of B, Zn, Ga, Ge and In may be somewhat off. Searching 61 defects again, with three times the random moves, found a lower state at 7 of their 183 stable charges (4%).", "definitions": "Couplings are for H = S·A·I, with the state's whole spin S, and include the sign of the isotope's magnetic moment. The isotropic part a is the contact term. The axial part b is half of the dipolar principal value of largest size, so an axial tensor has a + 2b along its axis and a − b across it. At g = 2, 28.0 MHz splits a line by 1 mT. Vzz is the electric field gradient's principal value of largest size, and η is |Vxx − Vyy|/|Vzz|. In the methods other than HSE06, b and Vzz are from the principal values whose axes lie nearest to HSE06's. An atom's spin is the net spin, in electrons, of all the space that is nearer to it than to any other atom, so a vacancy's is shared among its neighbours. The parts by angular momentum are those within its PAW sphere, which misses much of a diffuse orbital and can take in some of a neighbour's. Places are in Å from the defect's middle. They and the axes are in the Cartesian frame of the primitive cell below. A small v is a vacancy.", "notes": ["The quadrupole coupling of Al may be somewhat too small, through its PAW file."], "structure_in_HSE06": {"in_words": "One Ga lies on a 4-fold site of Al, with 4 N at 1.93 to 2.04 Å. One B lies 0.52 Å from a 4-fold site of Al, with 3 N at 1.52 to 1.53 Å. Those two atoms are 3.11 Å apart.", "atoms_as_element_x_y_z_spin": ["Ga 1.53 -0.25 -0.08 0.00", "B -1.53 0.25 0.08 0.00", "N -0.23 0.63 -0.61 0.01", "N -2.86 0.61 -0.59 0.01", "N -1.52 -0.15 1.55 0.02", "N 1.59 -2.07 -0.72 0.00", "N 1.58 -0.23 1.86 0.00", "N 3.14 0.67 -0.70 0.00", "N -1.52 -2.30 -0.79 0.81"]}, "spin_on_all_atoms_by_element": {"HSE06": {"Al": 0.01, "B": 0.0, "Ga": 0.0, "N": 0.99}, "DD-PBE0": {"Al": 0.01, "B": 0.0, "Ga": 0.0, "N": 0.99}, "r²SCAN": {"Al": 0.01, "B": 0.0, "Ga": 0.0, "N": 0.99}, "PBEsol": {"Al": 0.03, "B": 0.0, "Ga": 0.0, "N": 0.97}, "PBEsol on the mesh": {"Al": 0.03, "B": 0.0, "Ga": 0.0, "N": 0.97}}, "isotopes": {"¹¹B": {"I": "3/2", "γ/2π_MHz/T": 13.663, "Q_barn": 0.04059, "natural_abundance_percent": 80.1, "tests_on_radicals": {"with s-like spin": {"all_electron_a_in_HSE06_MHz": 375, "VASP's_error_percent": {"HSE06": 1, "r²SCAN": 2, "PBEsol": 4}}, "with pure p spin": {"all_electron_a_in_HSE06_MHz": -22.0, "VASP's_error_percent": {"HSE06": 99, "r²SCAN": -81, "PBEsol": 5}}, "VASP's_error_in_b_in_HSE06_percent": 2}}, "⁶⁹Ga": {"I": "3/2", "γ/2π_MHz/T": 10.248, "Q_barn": 0.171, "natural_abundance_percent": 60.108, "tests_on_radicals": {"with s-like spin": {"all_electron_a_in_HSE06_MHz": 1783, "VASP's_error_percent": {"HSE06": -1, "r²SCAN": -3, "PBEsol": 0}}, "with pure p spin": {"all_electron_a_in_HSE06_MHz": -310, "VASP's_error_percent": {"HSE06": 22, "r²SCAN": 31, "PBEsol": 5}}, "VASP's_error_in_b_in_HSE06_percent": -2}}, "¹⁴N": {"I": "1", "γ/2π_MHz/T": 3.078, "Q_barn": 0.02044, "natural_abundance_percent": 99.632, "tests_on_radicals": {"with s-like spin": {"all_electron_a_in_HSE06_MHz": 127, "VASP's_error_percent": {"HSE06": 2, "r²SCAN": 13, "PBEsol": 5}}, "with pure p spin": {"all_electron_a_in_HSE06_MHz": 26.2, "VASP's_error_percent": {"HSE06": 6, "r²SCAN": 67, "PBEsol": 22}}, "VASP's_error_in_b_in_HSE06_percent": 3}}, "²⁷Al": {"I": "5/2", "γ/2π_MHz/T": 11.103, "Q_barn": 0.1466, "natural_abundance_percent": 100.0, "tests_on_radicals": {"with s-like spin": {"all_electron_a_in_HSE06_MHz": 640, "VASP's_error_percent": {"HSE06": -1, "r²SCAN": -5, "PBEsol": 0}}, "with pure p spin": {"all_electron_a_in_HSE06_MHz": -118, "VASP's_error_percent": {"HSE06": 4, "r²SCAN": 11, "PBEsol": -4}}, "VASP's_error_in_b_in_HSE06_percent": 0}}}, "about_the_shells": "No symmetry was imposed on the runs. The approximate point group has those of the crystal's operations that keep the nearby atoms within 0.07 Å (0.2 Å in a flexible network, if its bonds match), and the main spins and their couplings within 15%, in HSE06 or on a mesh if one was run. Spins and tensors are averaged over it, since the supercell and its k-point often have less symmetry than the defect. Where they split like nuclei by more than that, the group found is too low. A shell is the nuclei of one element that lie about as far from the defect's middle and whose principal values match within about 5% of the largest, by symmetry or by chance. Its values are their mean, and its place, neighbours and axis are those of one of them. Only the defect's own atoms, those with the most spin and the most strongly coupled are given, and none that lies nearly as close to the defect's image in the next cell. The values are for one frozen structure, whose spin can be gathered on fewer atoms than ESR finds. A real centre that hops or tunnels between like distortions shows their average, and one on another of the host's sites may differ.", "approximate_point_group": "C1", "shells": [{"nucleus": "¹¹B", "count": 1, "role": "the defect's own", "place_Å": "-1.53 0.25 0.08", "from_the_nearest_atom_with_the_most_spin_Å": 2.7, "neighbours": "3 N at 1.52 to 1.53 Å", "spin_on_each_atom": {"HSE06": 0.002, "DD-PBE0": 0.002, "r²SCAN": -0.001, "PBEsol": 0.003, "PBEsol on the mesh": 0.004}, "spin_in_its_sphere_in_HSE06": {"p": -0.005}, "isotropic_a_MHz": {"HSE06": -0.81, "DD-PBE0": -0.78, "r²SCAN": -0.88, "PBEsol": 1.12, "PBEsol on the mesh": 1.14}, "core's_part_of_a_in_HSE06_MHz": 0.88, "axial_b_MHz": {"HSE06": 0.78, "DD-PBE0": 0.77, "r²SCAN": 0.63, "PBEsol": 0.66, "PBEsol on the mesh": 0.69}, "principal_values_in_HSE06_MHz": [-1.62, -1.56, 0.75], "axis_of_b_in_HSE06": "-0.01 0.95 0.32", "quadrupole_coupling_eQVzz/h_MHz": {"HSE06": 3.73, "DD-PBE0": 3.73, "r²SCAN": 3.69, "PBEsol": 3.43, "PBEsol on the mesh": 3.42}, "η_in_HSE06": 0.02}, {"nucleus": "⁶⁹Ga", "count": 1, "role": "the defect's own", "place_Å": "1.53 -0.25 -0.08", "from_the_nearest_atom_with_the_most_spin_Å": 3.74, "neighbours": "4 N at 1.93 to 2.04 Å", "spin_on_each_atom": {"HSE06": 0.0, "DD-PBE0": 0.0, "r²SCAN": 0.0, "PBEsol": 0.0, "PBEsol on the mesh": 0.0}, "isotropic_a_MHz": {"HSE06": -0.89, "DD-PBE0": -0.9, "r²SCAN": -1.38, "PBEsol": -2.24, "PBEsol on the mesh": -2.53}, "axial_b_MHz": {"HSE06": 0.35, "DD-PBE0": 0.35, "r²SCAN": 0.34, "PBEsol": 0.26, "PBEsol on the mesh": 0.27}, "principal_values_in_HSE06_MHz": [-1.28, -1.19, -0.19], "axis_of_b_in_HSE06": "0.84 0.50 0.20", "quadrupole_coupling_eQVzz/h_MHz": {"HSE06": 16.4, "DD-PBE0": 16.4, "r²SCAN": 16.0, "PBEsol": 15.7, "PBEsol on the mesh": 15.5}, "η_in_HSE06": 0.5}, {"nucleus": "¹⁴N", "count": 1, "role": "the one with the most spin in HSE06", "place_Å": "-1.52 -2.30 -0.79", "neighbours": "3 Al at 1.88 to 1.90 Å", "spin_on_each_atom": {"HSE06": 0.814, "DD-PBE0": 0.812, "r²SCAN": 0.787, "PBEsol": 0.689, "PBEsol on the mesh": 0.692}, "spin_in_its_sphere_in_HSE06": {"s": 0.019, "p": 0.512}, "isotropic_a_MHz": {"HSE06": 24.5, "DD-PBE0": 24.0, "r²SCAN": 47.0, "PBEsol": 17.8, "PBEsol on the mesh": 17.9}, "core's_part_of_a_in_HSE06_MHz": -36.5, "axial_b_MHz": {"HSE06": 36.9, "DD-PBE0": 36.9, "r²SCAN": 36.4, "PBEsol": 31.2, "PBEsol on the mesh": 31.3}, "principal_values_in_HSE06_MHz": [98.4, -12.5, -12.3], "axis_of_b_in_HSE06": "0.00 0.94 0.33", "quadrupole_coupling_eQVzz/h_MHz": {"HSE06": 5.87, "DD-PBE0": 5.87, "r²SCAN": 5.68, "PBEsol": 5.02, "PBEsol on the mesh": 5.02}, "η_in_HSE06": 0.04}, {"nucleus": "²⁷Al", "count": 1, "place_Å": "-3.13 -2.97 -0.09", "from_the_nearest_atom_with_the_most_spin_Å": 1.88, "neighbours": "4 N at 1.86 to 1.88 Å", "spin_on_each_atom": {"HSE06": 0.0, "DD-PBE0": 0.0, "r²SCAN": -0.002, "PBEsol": 0.002, "PBEsol on the mesh": 0.001}, "spin_in_its_sphere_in_HSE06": {"s": -0.003, "p": -0.005, "d": 0.004}, "isotropic_a_MHz": {"HSE06": -28.2, "DD-PBE0": -28.1, "r²SCAN": -29.0, "PBEsol": -24.0, "PBEsol on the mesh": -23.7}, "axial_b_MHz": {"HSE06": 1.23, "DD-PBE0": 1.23, "r²SCAN": 0.95, "PBEsol": 0.94, "PBEsol on the mesh": 0.94}, "principal_values_in_HSE06_MHz": [-29.8, -29.1, -25.7], "axis_of_b_in_HSE06": "0.89 0.15 -0.44", "quadrupole_coupling_eQVzz/h_MHz": {"HSE06": -3.45, "DD-PBE0": -3.45, "r²SCAN": -3.29, "PBEsol": -3.3, "PBEsol on the mesh": -3.21}, "η_in_HSE06": 0.93}, {"nucleus": "²⁷Al", "count": 1, "place_Å": "0.09 -2.98 -0.09", "from_the_nearest_atom_with_the_most_spin_Å": 1.88, "neighbours": "4 N at 1.86 to 1.88 Å", "spin_on_each_atom": {"HSE06": 0.0, "DD-PBE0": 0.0, "r²SCAN": -0.002, "PBEsol": 0.002, "PBEsol on the mesh": 0.002}, "spin_in_its_sphere_in_HSE06": {"s": -0.003, "p": -0.005, "d": 0.005}, "isotropic_a_MHz": {"HSE06": -28.2, "DD-PBE0": -28.0, "r²SCAN": -29.0, "PBEsol": -23.9, "PBEsol on the mesh": -23.7}, "axial_b_MHz": {"HSE06": 1.23, "DD-PBE0": 1.23, "r²SCAN": 0.93, "PBEsol": 0.92, "PBEsol on the mesh": 0.94}, "principal_values_in_HSE06_MHz": [-29.8, -29.0, -25.7], "axis_of_b_in_HSE06": "0.88 -0.15 0.45", "quadrupole_coupling_eQVzz/h_MHz": {"HSE06": 3.4, "DD-PBE0": 3.4, "r²SCAN": 3.09, "PBEsol": 2.95, "PBEsol on the mesh": 2.88}, "η_in_HSE06": 0.98}, {"nucleus": "²⁷Al", "count": 1, "place_Å": "-1.52 -2.06 -2.68", "from_the_nearest_atom_with_the_most_spin_Å": 1.9, "neighbours": "4 N at 1.87 to 1.90 Å", "spin_on_each_atom": {"HSE06": 0.002, "DD-PBE0": 0.002, "r²SCAN": 0.0, "PBEsol": 0.003, "PBEsol on the mesh": 0.003}, "spin_in_its_sphere_in_HSE06": {"s": -0.003, "p": -0.004, "d": 0.004}, "isotropic_a_MHz": {"HSE06": -24.5, "DD-PBE0": -24.4, "r²SCAN": -25.4, "PBEsol": -20.9, "PBEsol on the mesh": -21.1}, "axial_b_MHz": {"HSE06": 1.39, "DD-PBE0": 1.39, "r²SCAN": 1.18, "PBEsol": 1.14, "PBEsol on the mesh": 1.14}, "principal_values_in_HSE06_MHz": [-26.2, -25.5, -21.7], "axis_of_b_in_HSE06": "0.00 -0.48 0.88", "quadrupole_coupling_eQVzz/h_MHz": {"HSE06": 5.6, "DD-PBE0": 5.6, "r²SCAN": 5.24, "PBEsol": 4.92, "PBEsol on the mesh": 4.84}, "η_in_HSE06": 0.02}, {"nucleus": "¹⁴N", "count": 1, "place_Å": "0.04 -4.75 -0.70", "from_the_nearest_atom_with_the_most_spin_Å": 2.9, "neighbours": "4 Al at 1.87 to 1.90 Å", "spin_on_each_atom": {"HSE06": 0.038, "DD-PBE0": 0.038, "r²SCAN": 0.043, "PBEsol": 0.054, "PBEsol on the mesh": 0.053}, "spin_in_its_sphere_in_HSE06": {"s": 0.002, "p": 0.028}, "isotropic_a_MHz": {"HSE06": 3.64, "DD-PBE0": 3.58, "r²SCAN": 4.5, "PBEsol": 2.55, "PBEsol on the mesh": 2.47}, "core's_part_of_a_in_HSE06_MHz": -2.05, "axial_b_MHz": {"HSE06": 2.23, "DD-PBE0": 2.24, "r²SCAN": 2.53, "PBEsol": 2.91, "PBEsol on the mesh": 2.86}, "principal_values_in_HSE06_MHz": [8.09, 1.42, 1.41], "axis_of_b_in_HSE06": "-0.53 0.85 -0.02", "quadrupole_coupling_eQVzz/h_MHz": {"HSE06": 0.1, "DD-PBE0": 0.1, "r²SCAN": 0.13, "PBEsol": 0.22, "PBEsol on the mesh": 0.2}}, {"nucleus": "¹⁴N", "count": 1, "place_Å": "-3.08 -4.74 -0.71", "from_the_nearest_atom_with_the_most_spin_Å": 2.9, "neighbours": "4 Al at 1.87 to 1.90 Å", "spin_on_each_atom": {"HSE06": 0.038, "DD-PBE0": 0.038, "r²SCAN": 0.043, "PBEsol": 0.054, "PBEsol on the mesh": 0.053}, "spin_in_its_sphere_in_HSE06": {"s": 0.002, "p": 0.028}, "isotropic_a_MHz": {"HSE06": 3.63, "DD-PBE0": 3.57, "r²SCAN": 4.5, "PBEsol": 2.48, "PBEsol on the mesh": 2.5}, "core's_part_of_a_in_HSE06_MHz": -2.05, "axial_b_MHz": {"HSE06": 2.23, "DD-PBE0": 2.24, "r²SCAN": 2.54, "PBEsol": 2.92, "PBEsol on the mesh": 2.85}, "principal_values_in_HSE06_MHz": [8.09, 1.41, 1.4], "axis_of_b_in_HSE06": "0.54 0.84 -0.01", "quadrupole_coupling_eQVzz/h_MHz": {"HSE06": 0.1, "DD-PBE0": 0.1, "r²SCAN": 0.14, "PBEsol": 0.23, "PBEsol on the mesh": 0.21}, "η_in_HSE06": 0.61}], "agreement_between_methods": {"about": "Each is against HSE06. The overlap is 1 − Σ|s − s′|/Σ(|s| + |s′|) over all atoms, and is 1 where their spins are the same. The counts and the mean are over the shells above that have a principal value of 5 MHz or more in HSE06, and the mean is of the changes' sizes, in the principal value whose axis lies nearest to that of HSE06's largest. DD-PBE0 has nearly HSE06's share of exact exchange in this host, so their agreement is little test.", "DD-PBE0": {"overlap_of_the_atoms'_spins": 1.0, "shells_with_the_same_sign_of_a": "6 of 6", "same_strongest_shell": true, "mean_change_in_the_largest_principal_value_percent": 0}, "r²SCAN": {"overlap_of_the_atoms'_spins": 0.96, "shells_with_the_same_sign_of_a": "6 of 6", "same_strongest_shell": true, "mean_change_in_the_largest_principal_value_percent": 11}, "PBEsol": {"overlap_of_the_atoms'_spins": 0.88, "shells_with_the_same_sign_of_a": "6 of 6", "same_strongest_shell": true, "mean_change_in_the_largest_principal_value_percent": 12}}, "host_crystal": {"space_group": "P6_3mc", "primitive_cell_Å": ["3.1071 0.0000 0.0000", "-1.5536 2.6908 0.0000", "0.0000 0.0000 4.9789"], "supercell_matrix": [[-4, 0, 0], [1, -2, 2], [2, 5, 0]], "nearest_image_Å": 12.4}, "run_times": ["a rough start in PBEsol or PBEsol+U, an HSE06 relaxation, and the couplings in HSE06 and then in the three other methods, and in PBEsol on a mesh, in VASP (160 atoms): 3,721 s on 16 vCPUs (AMD EPYC)."]}